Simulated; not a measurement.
{"material": "amorphous SiO₂/largely crystalline HfO₂ with an oxide layer of 75% Sr and 25% Nb", "family": "dipole layers between amorphous silica and largely crystalline hafnia", "design": {"dopant": "Nb", "codopant": "Sr", "share": 75}, "added_cations_1e14_per_cm2": {"Nb": 1.81, "Sr": 5.44}, "method": "Learned potentials made this structure. NEP89 quenched the two films, and PET-MAD relaxed them, and then, with every mass set to 25 u, melted the middle of the stack at 5000 K, held it at 3200 K for 4.5 ps, cooled it to 1400 K in 9 ps and then to 100 K, and relaxed it. r²SCAN at 500 eV (PAW, Γ point, dipole correction) then relaxed it for up to 12 steps, towards 0.12 eV/Å. Atoms tagged 0 stayed where the potentials put them, and those tagged 2 moved as one body. The undoped stacks' and crystalline oxides' values were calculated beforehand in the DFT code, with the same PAW files. A threshold shift is the vacuum step of a blank, which is the same stack with a layer of HfO₂, less this stack's.", "check_against_measurements": "This method missed its check: for six elements, differences between mean shifts were 0.32 V off, where 0.25 was allowed and predicting no change gives 0.44. That supports a large change's direction, and not its size. The other quantities are unchecked. No measured shift was compared for Nb. Measured with Sr alone, in other stacks: the most negative of five caps of unknown dose (Kirsch et al., Applied Physics Letters, 2008), whose shifts were 0.25 to 0.6 V in size (Sivasubramani et al., VLSI Symposium 2007).", "limits": "There is no silicon channel, gate metal or fixed charge, and the layer was put at the interface by hand. The potentials have no explicit long-range electrostatics. PET-MAD's energies favour large dipoles more than r²SCAN's do, so it probably exaggerates differences between layers. The slab's free faces can set its gap. The melt's height is fixed by an assumed volume for each oxide, which the added thickness mostly repeats.", "note": "This is one small glass. Its step scatters from glass to glass by 0.6 to 1.2 V, depending on the layer, so only the mean of many is a prediction. A state's shares are as the DFT code divides it among the atoms, and another division would give other shares.", "zero_of_the_shifts": "The blank only adds HfO₂ to HfO₂, which should shift nothing, yet its vacuum step lies 0.26 ± 0.05 V from that of the stack with no layer, for an unknown cause. So the zero of these shifts is unsure by about that much, and those from the blank were mostly more negative than the measured ones.", "threshold_shift_of_all_cells_V": {"mean": -0.974, "standard_error": 0.083, "cells": 128, "mean_from_the_stack_with_no_layer": -0.709}, "r2SCAN": {"vacuum_step_hafnia_less_silica_eV": -1.792, "slab_gap_eV": 2.204, "highest_filled_state_shares": {"Si": 0.04, "O": 0.94, "Hf": 0.0, "Sr": 0.02, "Nb": 0.0}, "lowest_empty_state_shares": {"Si": 0.01, "O": 0.33, "Hf": 0.04, "Sr": 0.01, "Nb": 0.61}, "threshold_shift_V": 0.525, "largest_force_left_eV_per_angstrom": 0.085, "dopants": {"Nb": {"effective_coordination_number": 4.13, "oxygen_bond_angstrom": 1.892, "share_of_its_oxygens_on_Si": 0.33, "share_of_its_oxygens_on_Hf": 0.67}, "Sr": {"effective_coordination_number": 5.54, "oxygen_bond_angstrom": 2.533, "share_of_its_oxygens_on_Si": 0.58, "share_of_its_oxygens_on_Hf": 0.52}}, "Si_O_Si_bridges": 42, "oxygens_on_one_Si": 12, "O_O_bonds": 0}, "structure_from_the_learned_potentials": {"cell_angstrom": [10.5, 10.5, 29.0], "elements": "Si O Si O O O O O O Si O O Si O O O Si O O O Si O O O Si O O O O O Si O Si Si Si Si Si Si O O O O O Si Si O O O Si O O Si O Si Si O O Si O Si O O O O Si O O O O O Si O O O O Hf O O O O Hf O O Hf O Hf Hf O O O O O Hf O Hf O Hf O Hf Hf Hf O Hf O Hf O Hf O Hf O O Hf O O Hf O Hf O O O O O O Hf Hf Hf Hf O O O O Hf O O O O O O O O O Hf O O O Sr Sr O Nb Nb Sr O O O O O O O O Sr O Sr Sr", "tags": "1101011001111011100000001111101011110001110010010010100110011011100100011222211212221212111121121112121222112221121122111211122112222222111122121111111111111111111", "positions_angstrom": [[7.358, 4.501, 13.067], [5.745, 1.482, 17.972], [9.562, 9.841, 6.328], [0.227, 7.34, 11.097], [8.583, 8.67, 5.72], [10.221, 2.414, 11.499], [2.176, 2.968, 12.084], [3.155, 3.699, 7.883], [9.185, 4.072, 5.624], [0.89, 6.083, 11.814], [4.073, 9.99, 10.023], [10.463, 9.655, 12.169], [7.716, 8.499, 9.493], [2.905, 9.26, 7.616], [3.344, 7.661, 9.753], [5.74, 3.342, 9.711], [2.907, 9.148, 9.262], [1.441, 1.63, 7.319], [7.373, 2.01, 5.803], [2.531, 6.176, 7.333], [7.741, 3.559, 6.254], [5.068, 5.57, 7.613], [2.299, 7.861, 5.393], [6.284, 1.317, 8.074], [10.018, 9.053, 13.671], [1.414, 2.735, 9.582], [9.261, 8.994, 9.757], [3.229, 7.579, 14.956], [5.43, 0.628, 11.912], [8.574, 0.166, 7.345], [9.091, 3.117, 15.371], [7.752, 3.458, 7.91], [5.453, 9.883, 10.948], [6.886, 2.57, 8.988], [3.614, 6.445, 10.757], [8.566, 2.357, 11.495], [7.122, 0.737, 6.818], [2.515, 6.272, 5.716], [0.587, 4.054, 7.339], [8.7, 8.208, 13.775], [0.608, 4.827, 10.884], [3.365, 5.2, 9.781], [2.121, 0.061, 5.415], [1.067, 1.28, 5.75], [6.411, 7.064, 11.738], [4.037, 5.784, 5.239], [10.129, 0.573, 5.416], [1.417, 9.43, 9.915], [3.575, 5.255, 8.168], [0.416, 9.106, 6.84], [8.058, 3.919, 11.755], [7.108, 8.424, 6.419], [7.113, 6.128, 12.893], [5.492, 5.781, 6.053], [1.964, 9.177, 6.29], [6.691, 9.676, 9.912], [5.072, 6.214, 11.366], [1.657, 3.068, 8.055], [7.347, 8.009, 7.979], [1.02, 3.264, 11.035], [7.441, 7.238, 10.503], [6.373, 9.893, 6.26], [2.53, 6.402, 11.985], [0.574, 5.812, 13.371], [0.082, 8.897, 10.693], [0.985, 2.749, 5.041], [1.237, 5.369, 5.168], [8.021, 1.964, 10.029], [6.233, 7.219, 5.787], [6.572, 4.59, 5.727], [0.334, 4.105, 5.738], [5.763, 8.567, 12.03], [9.03, 3.902, 16.807], [2.278, 8.298, 22.139], [0.515, 3.365, 23.954], [4.027, 7.185, 22.425], [5.772, 5.778, 21.94], [0.778, 9.895, 19.761], [0.485, 4.739, 19.319], [7.531, 0.558, 23.89], [5.606, 0.632, 19.798], [4.023, 3.369, 23.952], [0.521, 0.556, 23.896], [4.021, 1.934, 22.427], [9.24, 1.334, 17.958], [0.527, 7.182, 22.432], [9.244, 5.52, 19.77], [7.519, 3.368, 23.95], [6.123, 9.3, 19.161], [5.755, 7.051, 17.967], [6.24, 3.949, 16.827], [2.173, 7.567, 18.298], [9.269, 4.517, 23.527], [8.952, 9.353, 18.994], [3.945, 1.045, 16.601], [2.265, 0.521, 21.942], [9.467, 0.6, 19.87], [0.318, 9.404, 16.894], [7.548, 2.805, 17.79], [2.269, 4.517, 23.527], [2.183, 5.873, 19.761], [5.771, 3.049, 22.132], [7.454, 7.963, 18.506], [4.019, 5.808, 23.893], [0.517, 1.931, 22.425], [4.033, 8.617, 23.954], [4.258, 8.267, 18.666], [0.356, 7.075, 20.322], [5.772, 4.518, 23.521], [7.526, 8.617, 23.951], [5.777, 8.301, 22.13], [2.172, 9.024, 15.864], [0.517, 1.849, 20.296], [9.27, 5.777, 21.946], [2.308, 0.809, 19.815], [2.364, 1.236, 17.919], [9.28, 9.77, 23.523], [9.28, 8.299, 22.138], [3.851, 9.42, 17.009], [3.448, 2.948, 16.278], [3.207, 4.61, 18.844], [0.532, 8.614, 23.959], [9.261, 6.865, 18.074], [5.054, 3.542, 15.298], [0.277, 8.292, 18.726], [7.522, 1.933, 22.421], [5.78, 9.767, 23.522], [7.54, 1.442, 20.152], [9.798, 10.421, 14.632], [5.774, 0.525, 21.94], [7.518, 5.81, 23.899], [7.527, 7.184, 22.426], [4.024, 0.558, 23.895], [2.268, 3.045, 22.142], [9.275, 0.524, 21.935], [2.263, 5.773, 21.944], [1.317, 5.728, 15.961], [4.044, 1.874, 20.335], [3.935, 6.983, 20.25], [5.274, 1.56, 15.141], [0.521, 5.806, 23.904], [2.278, 9.767, 23.527], [7.65, 6.935, 20.203], [9.269, 3.052, 22.133], [8.232, 1.435, 12.726], [6.809, 0.071, 13.849], [9.423, 6.37, 15.296], [0.82, 8.356, 14.375], [2.285, 6.048, 14.474], [9.22, 0.024, 16.476], [4.558, 2.877, 11.548], [5.968, 3.797, 13.452], [8.386, 4.246, 14.354], [8.174, 1.756, 15.748], [3.804, 9.911, 19.751], [0.104, 2.774, 15.075], [2.59, 0.259, 15.158], [3.619, 4.816, 14.406], [7.874, 4.128, 19.268], [1.342, 3.503, 17.328], [7.876, 9.353, 16.552], [1.032, 1.369, 13.465], [5.49, 5.027, 19.501]]}, "structure_after_r2SCAN": {"cell_angstrom": [10.5, 10.5, 29.0], "elements": "Si O Si O O O O O O Si O O Si O O O Si O O O Si O O O Si O O O O O Si O Si Si Si Si Si Si O O O O O Si Si O O O Si O O Si O Si Si O O Si O Si O O O O Si O O O O O Si O O O O Hf O O O O Hf O O Hf O Hf Hf O O O O O Hf O Hf O Hf O Hf Hf Hf O Hf O Hf O Hf O Hf O O Hf O O Hf O Hf O O O O O O Hf Hf Hf Hf O O O O Hf O O O O O O O O O Hf O O O Sr Sr O Nb Nb Sr O O O O O O O O Sr O Sr Sr", "tags": "1101011001111011100000001111101011110001110010010010100110011011100100011222211212221212111121121112121222112221121122111211122112222222111122121111111111111111111", "positions_angstrom": [[7.059, 4.744, 12.969], [5.227, 1.975, 17.88], [9.562, 9.841, 6.328], [0.065, 7.586, 10.998], [8.583, 8.67, 5.72], [10.006, 2.748, 11.39], [1.94, 3.274, 12.11], [3.155, 3.699, 7.883], [9.185, 4.072, 5.624], [0.688, 6.296, 11.673], [3.863, 10.156, 10.026], [10.26, 9.923, 12.112], [7.574, 8.622, 9.471], [2.905, 9.26, 7.616], [3.13, 7.79, 9.749], [5.585, 3.439, 9.54], [2.747, 9.277, 9.248], [1.441, 1.63, 7.319], [7.373, 2.01, 5.803], [2.531, 6.176, 7.333], [7.741, 3.559, 6.254], [5.068, 5.57, 7.613], [2.299, 7.861, 5.393], [6.284, 1.317, 8.074], [9.622, 9.401, 13.576], [1.399, 2.821, 9.605], [9.067, 9.231, 9.748], [2.795, 8.025, 14.812], [5.342, 0.894, 11.724], [8.574, 0.166, 7.345], [8.677, 3.44, 15.337], [7.752, 3.458, 7.91], [5.293, 10.079, 10.853], [6.78, 2.632, 8.942], [3.453, 6.59, 10.734], [8.361, 2.671, 11.473], [7.122, 0.737, 6.818], [2.515, 6.272, 5.716], [0.587, 4.054, 7.339], [8.264, 8.612, 13.541], [0.486, 5.066, 10.677], [3.335, 5.298, 9.78], [2.121, 0.061, 5.415], [1.067, 1.28, 5.75], [6.231, 7.338, 11.759], [4.037, 5.784, 5.239], [10.129, 0.573, 5.416], [1.246, 9.64, 9.834], [3.575, 5.255, 8.168], [0.416, 9.106, 6.84], [7.788, 4.224, 11.637], [7.108, 8.424, 6.419], [6.88, 6.388, 12.932], [5.492, 5.781, 6.053], [1.964, 9.177, 6.29], [6.456, 9.747, 9.769], [4.906, 6.474, 11.371], [1.657, 3.068, 8.055], [7.347, 8.009, 7.979], [0.865, 3.505, 10.958], [7.298, 7.428, 10.551], [6.373, 9.893, 6.26], [2.323, 6.562, 11.921], [0.267, 6.069, 13.21], [-0.091, 9.147, 10.639], [0.985, 2.749, 5.041], [1.237, 5.369, 5.168], [7.823, 2.078, 10.086], [6.233, 7.219, 5.787], [6.572, 4.59, 5.727], [0.334, 4.105, 5.738], [5.573, 8.835, 11.998], [8.555, 4.3, 16.722], [1.721, 8.873, 22.051], [-0.042, 3.94, 23.866], [3.47, 7.759, 22.338], [5.216, 6.353, 21.852], [0.245, 10.446, 19.677], [-0.059, 5.3, 19.216], [6.974, 1.133, 23.803], [5.06, 1.177, 19.707], [3.466, 3.944, 23.865], [-0.035, 1.13, 23.809], [3.464, 2.508, 22.34], [8.721, 1.798, 17.87], [-0.03, 7.756, 22.345], [8.699, 6.074, 19.676], [6.962, 3.942, 23.862], [5.595, 9.827, 19.095], [5.223, 7.56, 17.923], [5.792, 4.357, 16.633], [1.628, 8.093, 18.169], [8.713, 5.092, 23.44], [8.414, 9.865, 18.969], [3.437, 1.452, 16.449], [1.709, 1.096, 21.855], [8.938, 1.133, 19.786], [-0.157, 9.9, 16.84], [7.044, 3.286, 17.736], [1.712, 5.091, 23.44], [1.63, 6.419, 19.658], [5.214, 3.624, 22.045], [6.923, 8.493, 18.4], [3.463, 6.383, 23.806], [-0.04, 2.506, 22.338], [3.477, 9.191, 23.866], [3.761, 8.804, 18.632], [-0.177, 7.625, 20.244], [5.215, 5.093, 23.434], [6.97, 9.192, 23.864], [5.221, 8.876, 22.043], [1.707, 9.345, 15.856], [-0.022, 2.404, 20.203], [8.713, 6.352, 21.859], [1.775, 1.358, 19.722], [1.887, 1.717, 17.824], [8.723, 10.344, 23.436], [8.724, 8.874, 22.051], [3.379, 9.853, 16.94], [2.984, 3.349, 16.083], [2.678, 5.146, 18.78], [-0.025, 9.189, 23.872], [8.73, 7.393, 17.999], [4.634, 3.882, 15.12], [-0.274, 8.841, 18.655], [6.966, 2.508, 22.334], [5.223, 10.341, 23.435], [7.0, 2.017, 20.042], [9.35, 10.751, 14.538], [5.218, 1.099, 21.852], [6.961, 6.385, 23.812], [6.97, 7.759, 22.339], [3.467, 1.133, 23.808], [1.711, 3.62, 22.054], [8.719, 1.099, 21.848], [1.707, 6.348, 21.856], [0.929, 6.102, 15.818], [3.504, 2.439, 20.246], [3.373, 7.524, 20.182], [4.79, 1.878, 14.997], [-0.036, 6.381, 23.817], [1.722, 10.342, 23.44], [7.113, 7.485, 20.119], [8.712, 3.626, 22.046], [8.078, 1.858, 12.791], [6.506, 0.449, 13.765], [8.996, 6.735, 15.068], [0.293, 8.623, 14.412], [1.934, 6.439, 14.357], [8.752, 0.475, 16.372], [4.288, 3.044, 11.331], [5.653, 4.038, 13.292], [8.091, 4.522, 14.239], [7.69, 2.128, 15.642], [3.271, 10.461, 19.689], [-0.311, 2.994, 15.187], [2.071, 0.575, 15.102], [3.329, 5.282, 14.32], [7.325, 4.695, 19.144], [0.911, 3.983, 17.258], [7.417, 9.778, 16.472], [0.629, 1.742, 13.452], [4.952, 5.563, 19.449]]}, "run_times": ["melt and quench of 2 cells with the learned potential PET-MAD, 64 runs (163 atoms): 3,030 to 8,620 s each on 4 vCPUs (AMD EPYC, Intel Xeon).", "r²SCAN relaxation, 128 runs (163 atoms): 146 to 1,236 s each on 16 vCPUs (AMD EPYC, Intel Xeon).", "HSE06 single point, 4 runs (163 atoms): 432 to 804 s each on 16 vCPUs (AMD EPYC)."]}